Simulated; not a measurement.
{"formula": "MnNb4O12", "space_group": "P1", "property": "effective masses", "method": {"name": "r²SCAN+U without spin–orbit coupling or phonons, as the bare bands' conductivity masses, averaged over each edge's carriers at 300 K", "program": "The DFT code and BoltzTraP2 26.3.1"}, "notes": ["A carrier's mass is the harmonic mean over directions.", "The distance to the next band is the least at one k-point, among the states within 0.1 eV of the edge.", "The moments are held in their order, which a real crystal may have lost at 300 K. Another order, even of nearly the same energy, can halve or double a heavy mass.", "The calculated cell is nearly 4 copies of a smaller one. That folds the bands, so the next band can be the same one, brought from another wavevector.", "These masses can depend strongly on the U, and with the same U two codes differed by a quarter in one of our tests. Real carriers in such a crystal may hop as small polarons, which are left out.", "The remaining notes are on the crystal's structure and ground state.", "In our tests on oxides, the gap in r²SCAN with a U missed measured ones by 0.5 eV on average, and was about as often too wide as too narrow.", "r²SCAN+U can choose the wrong magnetic order, or give one to a crystal that really has none."], "caution": "Some of these results are doubtful; see the notes after them.", "structure": {"cell": {"a": 5.067, "b": 5.544, "c": 7.592, "alpha": 83.86, "beta": 88.9, "gamma": 89.72}, "sites": [["Mn", "1a", 0.0003, -0.001, 0.0002], ["Nb", "1a", 0.0119, 0.6032, 0.7944], ["Nb", "1a", 0.4707, 0.1175, 0.2945], ["Nb", "1a", 0.5098, 0.1384, 0.7801], ["Nb", "1a", 0.9732, 0.6076, 0.3171], ["O", "1a", 0.1029, 0.6827, 0.0587], ["O", "1a", 0.1865, 0.9547, 0.7784], ["O", "1a", 0.1899, 0.3416, 0.3588], ["O", "1a", 0.2998, 0.8417, 0.3687], ["O", "1a", 0.3232, 0.138, 0.055], ["O", "1a", 0.3353, 0.4616, 0.7553], ["O", "1a", 0.6047, 0.1281, 0.5534], ["O", "1a", 0.6851, 0.4496, 0.2565], ["O", "1a", 0.7236, 0.8578, 0.8804], ["O", "1a", 0.8155, 0.9711, 0.2159], ["O", "1a", 0.8363, 0.3024, 0.8892], ["O", "1a", 0.8769, 0.6437, 0.5706]], "relaxed_in": "r²SCAN+U (U = 1.7 eV on Mn)", "starting_structure": "a calculated one from the Materials Project"}, "values": {"electron_mass_mₑ": 5.0, "electron_masses_by_direction_mₑ": {"at 28° from [1−1−1]": 3.1, "at 11° from [01−1]": 5.3, "at 10° from [111]": 12}, "electron_density_of_states_mass_mₑ": 4.2, "effective_density_of_conduction_states_at_300_K_per_cm3": 2.1e+20, "distance_to_the_next_conduction_band_of_its_spin_eV": 0.05, "hole_mass_mₑ": 6.1, "hole_masses_by_direction_mₑ": {"at 4° from a": 3.1, "at 7° from b": 7.7, "at 6° from the normal to the ab plane": 26}, "hole_density_of_states_mass_mₑ": 9.6, "effective_density_of_valence_states_at_300_K_per_cm3": 7.5e+20, "distance_to_the_next_valence_band_of_its_spin_eV": 0.04}, "ground_state": {"method": "r²SCAN+U", "program": "dft", "energy_above_hull_meV_per_atom": 53, "magnetic_order": "antiferromagnetic"}, "notes_on_the_results": {"on_the_method": {"known_error": "We have no test on magnets or on bands as narrow as its electrons' and holes', whose masses depend strongly on the functional and the U, and whose real carriers often hop as small polarons."}}, "run_times": {"this_property": ["r²SCAN+U single point with band energies, 6 runs (34 atoms, 100 k-points, spin-polarised): from 71 s (bands at 1 k-point) to 6.5 min (bands at 320 k-points) on 16 vCPUs (AMD EPYC), summing to 22 min.", "BoltzTraP2, band interpolation and Boltzmann transport (34 atoms, 16 bands, 599 irreducible k-points): 9 s on 4 vCPUs (AMD EPYC).", "Together these used 5.8 vCPU-hours."]}}